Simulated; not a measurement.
{"property": "binding energies and charge levels of a defect pair", "host": "4H-SiC", "formula": "SiC", "space_group": "P6_3mc", "defect": "C on a site of Si next to an interstitial H", "symbol": "C_Si–H_i", "method": "The defects' values and the gaps are calculated by DFT, and not measured. The main ones are the hybrid HSE06's, with r²SCAN's beside them where those were obtained. The program is the DFT code, a plane-wave PAW code, at 420 eV, with one mean-value k-point in each supercell. In every functional the cell is held at r²SCAN's lattice, and the host's sites and the distances between them are r²SCAN's. At each charge r²SCAN relaxed many starts in the small cell (sites, bonds made or broken, spins and random moves), and the best of those in the main cell. HSE06 then relaxed the best few at the charges that might be stable, with further starts where a carrier might settle on one atom. In the main cell the lowest states' energies add r²SCAN's change from that k-point to a 2×2×2 mesh. Charged cells have Kumagai and Oba's correction (Phys. Rev. B 89, 195205), by our own code, with the static permittivity. Band edges are the perfect crystal's in the same functional, a hybrid's from a coarse mesh plus r²SCAN's change to a fine one, and they aren't shifted to the measured gap. As a check of the size, r²SCAN's lowest structures were relaxed again in the large cell. There is no spin–orbit coupling, dispersion term or vibrational energy. Each run's spin is collinear and fixed. Open shells with no net spin were tried only on dangling bonds in a covalent crystal, or where some moments had turned over by themselves. Holes on separate anions were mostly tried only with parallel spins, so their net spin is undecided.", "known_error": "Against 60 measured levels of pairs, most of them in Si and none a deep one in an oxide, this method's HSE06 missed by 0.09 eV on average and by at most 0.42, so close levels or spins may be in the wrong order, and 14 of the 60 came out metastable or at or beyond a band's edge. Against 18 measured binding energies HSE06 missed by 0.21 eV on average and by at most 0.74, nearly always binding too strongly. Other functionals' values weren't checked against measurements. Levels in wide-gap oxides and nitrides are probably less sure, since they move with the share of exact exchange. The large cell moved about 95% of r²SCAN's levels and bindings by 0.09 eV or less, though it tends to move a layered host's further. Searching 61 defects again, with three times the random moves, found a lower state in HSE06 for 5 of them, by 0.2 to 0.5 eV, and at 7 of 183 stable charges.", "definitions": "The two parts are nearest neighbours of their kinds of site, and an interstitial lies beside its partner or on an atom beside it. A binding energy is the separate parts' energy less the pair's, so it's positive where they attract. At a fixed charge the parts share it in the cheapest way that their counted states allow, which may leave a hole (h⁺) or an electron (e⁻) to the crystal. At a given Fermi level each has its own stable charge, and electrons come and go at that level. A neutral defect is the lowest of its neutral state and its charged ones with their carriers given to the crystal, at the band's edge or self-trapped. Each charge has the lowest sites, shape and spin that were found for it, so a level may join states on unlike sites. Levels are thermodynamic. Stable charges, structures and unlabelled values are HSE06's. A level at or just beyond an edge is of a localised state, and may lie inside the real gap, above all where HSE06's is too narrow. Another functional's values are for the same charges, from its own valence band, and may lie outside its own gap. They're left out where no such state was obtained in it, or its lowest isn't counted. A state isn't counted if a carrier has over 30% of its weight spread on the far half of the atoms, so shallow, hydrogen-like levels are missing, and such a donor or acceptor shows as charged across the gap. Nor is one in which the host breaks down at an extreme charge, by joining its anions with more holes than the parts bring or by further atoms leaving their sites, though most that have a milder charge's shape do count, as do most pairs with v_O at +2. Such states weren't searched in full. A state's energy is its cell's less the perfect cell's, with its electrons exchanged at the valence band's top and no reservoir for its atoms. Its nearest atoms are in Å from its middle. An atom's moment is the spin in its share of the cell, which can be a neighbour's dangling bond's. A small v is a vacancy.", "notes_with_values_in_HSE06_unless_they_name_another_method": [], "band_gap_eV": {"HSE06": 3.14, "r2SCAN": 2.6}, "binding_energies": {"at_fixed_charge": [{"reaction": "C_Si(0) + H_i(+1) → C_Si–H_i(+1)", "binding_eV": {"HSE06": 1.47, "r2SCAN": 1.6, "r2SCAN_in_the_large_cell": 1.57}}, {"reaction": "C_Si(0) + H_i(0) → C_Si–H_i(0)", "binding_eV": {"HSE06": 2.31, "r2SCAN": 2.37, "r2SCAN_in_the_large_cell": 2.36}}, {"reaction": "C_Si(0) + H_i(-1) → C_Si–H_i(-1)", "binding_eV": {"HSE06": 0.89, "r2SCAN": 0.95, "r2SCAN_in_the_large_cell": 0.96}}], "by_fermi_level_in_HSE06": [{"fermi_level": "the valence band's top", "reaction": "C_Si(0) + H_i(+1) → C_Si–H_i(+1)", "binding_eV": {"HSE06": 1.47}}, {"fermi_level": "mid-gap", "reaction": "C_Si(0) + H_i(+1) + e⁻ → C_Si–H_i(0)", "binding_eV": {"HSE06": 1.54}}, {"fermi_level": "the conduction band's bottom", "reaction": "C_Si(0) + H_i(-1) → C_Si–H_i(-1)", "binding_eV": {"HSE06": 0.89}}], "between_neutral_defects_in_HSE06": {"binding_eV": {"HSE06": 2.31}, "with_their_carriers_in_the_crystal": []}}, "stable_charges_in_HSE06": [1, 0, -1], "charge_transition_levels": [{"transition": "(+1/0)", "above_valence_band_eV": {"HSE06": 1.5, "r2SCAN": 1.11, "r2SCAN_in_the_large_cell": 1.09}, "below_conduction_band_in_HSE06_eV": 1.64}, {"transition": "(0/-1)", "above_valence_band_eV": {"HSE06": 2.62, "r2SCAN": 2.23, "r2SCAN_in_the_large_cell": 2.19}, "below_conduction_band_in_HSE06_eV": 0.52}], "parts_alone": {"C_Si": {"stable_charges_in_HSE06": [0], "charge_transition_levels": []}, "H_i": {"stable_charges_in_HSE06": [1, -1], "charge_transition_levels": [{"transition": "(+1/-1)", "above_valence_band_eV": {"HSE06": 1.77, "r2SCAN": 1.34, "r2SCAN_in_the_large_cell": 1.34}, "below_conduction_band_in_HSE06_eV": 1.37}], "levels_of_metastable_charges_between": [{"transition": "(+1/0)", "above_valence_band_eV": {"HSE06": 2.34, "r2SCAN": 1.88, "r2SCAN_in_the_large_cell": 1.88}, "below_conduction_band_in_HSE06_eV": 0.8}, {"transition": "(0/-1)", "above_valence_band_eV": {"HSE06": 1.2, "r2SCAN": 0.81, "r2SCAN_in_the_large_cell": 0.8}, "below_conduction_band_in_HSE06_eV": 1.94}]}}, "states": [{"method": "HSE06, with r²SCAN's change to the finer mesh in its energy", "charge": 1, "stable_for_fermi_levels_eV": [0.0, 1.5], "net_spin_μB": 0, "structure": "One H lies between the sites, with 1 C at 1.08 Å. One C lies 0.55 Å from a 4-fold site of Si, with 3 C at 1.52 to 1.53 Å and 1 H at 1.63 Å. Those two atoms are 1.63 Å apart.", "energy_eV": {"HSE06": 372.504}, "of_which_Kumagai_Oba_correction_eV": 0.113, "nearest_atoms": ["H 0.66 -0.38 -0.27", "C -0.66 0.38 0.27", "C 1.55 -0.89 -0.63", "C -0.30 1.69 -0.41", "C -1.62 -0.58 -0.41", "C -0.30 0.18 1.75", "Si 1.38 -2.59 0.07", "Si 2.94 0.10 0.07", "Si 1.39 -0.80 -2.48"], "next_state_found": {"method": "HSE06, with r²SCAN's change to the finer mesh in its energy", "higher_by_eV": {"HSE06": 0.06}, "net_spin_μB": 0, "structure": "One C lies 0.56 Å from a 4-fold site of Si, with 3 C at 1.52 to 1.53 Å and 1 H at 1.64 Å. One H lies between the sites, with 1 C at 1.08 Å. Those two atoms are 1.64 Å apart."}}, {"method": "HSE06, with r²SCAN's change to the finer mesh in its energy", "charge": 0, "stable_for_fermi_levels_eV": [1.5, 2.62], "net_spin_μB": 1, "structure": "One C lies 0.60 Å from a 4-fold site of Si, with 3 C at 1.57 Å and 1 H at 1.65 Å. One H lies between the sites, with 1 C at 1.09 Å. Those two atoms are 1.65 Å apart. Its largest moments, in μB, are 0.52 on C.", "energy_eV": {"HSE06": 374.003}, "of_which_Kumagai_Oba_correction_eV": 0, "nearest_atoms": ["C 0.00 -0.78 0.28", "H 0.00 0.78 -0.28", "C 0.00 1.81 -0.63", "C 0.00 -0.35 1.78", "C 1.36 -1.09 -0.44", "C -1.36 -1.10 -0.44", "Si 0.00 1.64 -2.47", "Si -1.55 2.53 0.06", "Si 1.56 2.53 0.06", "Si 1.52 -2.90 0.10", "Si -1.52 -2.91 0.10"]}, {"method": "HSE06, with r²SCAN's change to the finer mesh in its energy", "charge": -1, "stable_for_fermi_levels_eV": [2.62, 3.14], "net_spin_μB": 0, "structure": "One C lies 0.41 Å from a 4-fold site of Si, with 1 H at 1.10 Å and 3 C at 1.62 Å. One H lies between the sites, with 1 C at 1.10 Å. Those two atoms are 1.10 Å apart.", "energy_eV": {"HSE06": 376.622}, "of_which_Kumagai_Oba_correction_eV": 0.221, "nearest_atoms": ["C -0.45 0.26 0.19", "H 0.45 -0.26 -0.19", "C 1.75 -1.01 -0.72", "C -0.21 1.72 -0.47", "C -1.60 -0.67 -0.47", "C -0.22 0.13 1.79", "Si 1.49 -2.61 0.01", "Si 1.50 -0.86 -2.47", "Si 3.02 0.02 0.01"], "next_state_found": {"method": "HSE06, with r²SCAN's change to the finer mesh in its energy", "higher_by_eV": {"HSE06": 0.06}, "net_spin_μB": 0, "structure": "One C lies 0.80 Å from a 4-fold site of Si, with 3 C at 1.58 to 1.61 Å and 1 H at 1.80 Å. One H lies between the sites, with 1 C at 1.09 Å. Those two atoms are 1.80 Å apart."}}], "search": {"charges_tried": [-3, -2, -1, 0, 1, 2, 3], "r2SCAN_relaxations_in_the_small_cell": 339, "r2SCAN_relaxations_in_the_main_cell": 32, "HSE06_relaxations": 9}, "host_crystal": {"lattice": "relaxed in r²SCAN", "primitive_cell_Å": ["3.0775 0.0000 0.0000", "-1.5388 2.6652 0.0000", "0.0000 0.0000 10.0765"], "atoms_Å": ["Si 0.0000 0.0000 10.0762", "Si 0.0000 0.0000 5.0380", "Si 0.0000 1.7768 2.5194", "Si 1.5388 0.8884 7.5577", "C 0.0000 0.0000 1.8885", "C 0.0000 0.0000 6.9268", "C 0.0000 1.7768 4.4143", "C 1.5388 0.8884 9.4526"], "static_permittivity_in_r2SCAN_xx_yy_zz": [9.7, 9.7, 10.4], "supercells": {"small": {"atoms": 96, "nearest_image_Å": 10.7}, "main": {"atoms": 160, "nearest_image_Å": 12.3, "matrix": [[0, 4, 0], [2, -1, -1], [-5, -2, 0]], "k_point": [0.188, 0.145, 0.25]}, "large": {"atoms": 320, "nearest_image_Å": 15.9}}}, "run_times": ["search of many r²SCAN relaxations, four at a time, in the small cell, 10 runs (96 to 97 atoms): 470 to 1,485 s each on 16 vCPUs (AMD EPYC).", "r²SCAN relaxation, in the main cell, 33 runs: 28 to 117 s each on 8 vCPUs (AMD EPYC, Intel Xeon).", "HSE06 band edges, in the primitive cell (8 atoms): 8 s on 32 vCPUs (AMD EPYC).", "r²SCAN band edges, in the primitive cell, 2 runs (8 atoms): 6 to 10 s each on 32 vCPUs (AMD EPYC).", "HSE06 relaxation, in the main cell, 10 runs: 5 to 10 s each on one H100.", "r²SCAN single point, in the main cell on 2×2×2 k-points, 21 runs: 29 to 97 s each on 16 vCPUs (AMD EPYC).", "r²SCAN single point, in the main cell, 7 runs: 18 to 68 s each on 8 vCPUs (AMD EPYC).", "r²SCAN relaxation, in the large cell: 31 s on 32 vCPUs (AMD EPYC).", "r²SCAN relaxation, in the large cell, 3 runs: 5 to 6 s each on one H100."]}